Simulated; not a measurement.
{"formula": "Ca2Au6Zn9", "space_group": "P6/mmm", "property": "Bader charges", "method": {"name": "r²SCAN, with Bader's analysis of the density", "program": "our DFT code", "known_error": "In our tests on over 100 crystals, our DFT code's and VASP's mean charges of an element differed by 0.01 e in the median, and by about 0.3 e at most, in perchlorates, where our DFT code's match a calculation with all the electrons."}, "notes": ["Sites are numbered by element in the order of the structure's list, and are given only where an element's atoms differ by 0.05 e or more.", "A Bader charge is not an oxidation state: in a salt it's usually smaller, and in an alloy it also counts how the atoms share the space.", "Our own script averages the atoms' charges, and gives any maximum of the density on a bond between two like atoms of a non-metal or metalloid to those atoms.", "Electrons between the atoms, as in an electride, count as an atom's unless the density has a maximum there.", "The values leave out spin–orbit coupling."], "structure": {"cell": {"a": 5.373, "c": 12.981}, "sites": [["Ca", "2e", 0, 0, 0.3386], ["Au", "2c", "1/3", "2/3", 0], ["Au", "4h", "1/3", "2/3", 0.3298], ["Zn", "3g", 0.5, 0, 0.5], ["Zn", "6i", 0.5, 0, 0.162]], "relaxed_in": "r²SCAN", "starting_structure": "a calculated one from the Alexandria database"}, "values": {"mean_charges_e": {"Ca": 1.43, "Au": -0.82, "Zn": 0.23}, "charges_of_unlike_sites_e": {"Au1": -0.59, "Au2": -0.93, "Zn1": 0.1, "Zn2": 0.29}, "mean_basin_volumes_Å3": {"Ca": 14.1, "Au": 24.4, "Zn": 16.6}}, "ground_state": {"method": "r²SCAN", "program": "our DFT code", "energy_above_hull_meV_per_atom": 81, "magnetic_order": "none"}, "run_times": {"this_property": ["Our DFT code, r²SCAN single point with Bader charges (17 atoms, 324 k-points): 1.7 min on 4 vCPUs (Intel Xeon)."]}}